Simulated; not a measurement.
{"formula": "Mg2Ge", "space_group": "Fm-3m", "property": "sound speeds, the Debye temperature, and rough estimates of the thermal conductivity", "method": {"name": "Christoffel's equation for sound, starting from the crystal as relaxed in r²SCAN", "program": "VASP 6.6.1", "run_in": "r²SCAN", "by_quantity": ["Debye temperature, longitudinal speed of sound, transverse speed of sound: r²SCAN, from the elastic constants"], "in_general": "The elastic constants, from strained cells in the ground state's own method, give the speeds and the Debye temperature. Cahill's model gives the conductivity of a glass, and Slack's formula a rough one for the crystal, with no scattering calculated and the anharmonicity guessed from Poisson's ratio. In our test on 51 measured crystals, with r²SCAN's elastic constants, Slack's was typically off by a factor of 2.6, either way. The ground state's own program gives the stresses. Our own scripts fit the elastic constants to them, and apply the published formulas."}, "values": {"longitudinal_sound_speed_of_a_polycrystal_in_km/s": 6.28, "shear_sound_speed_of_a_polycrystal_in_km/s": 4.0, "Debye_mean_of_the_sound_speeds_in_km/s": 4.4, "highest_sound_speed_in_any_direction_in_km/s": 6.33, "lowest_sound_speed_in_any_direction_in_km/s": 3.96, "acoustic_impedance_of_a_polycrystal_in_MRayl": 19.7, "Debye_temperature_from_the_elastic_constants_in_K": 472, "least_lattice_thermal_conductivity_at_300_K_by_Cahill's_model_in_W/(m_K)": 0.9, "lattice_thermal_conductivity_at_300_K_by_Slack's_formula_in_W/(m_K)": 49.1}, "structure": {"cell": {"a": 6.354}, "sites": [["Mg", "8c", 0.25, 0.25, 0.25], ["Ge", "4a", 0, 0, 0]], "relaxed_in": "r²SCAN", "starting_structure": "a measured one from the Crystallography Open Database"}, "notes_on_the_results": {"notes": ["Sound, from the elastic constants by VASP's r²SCAN: in a polycrystal 6.28 km/s lengthwise and 4.00 in shear, from a bulk modulus of 56.6 GPa, a shear modulus of 50.3 GPa and a density of 3.14 g/cm³. Its acoustic impedance is 19.7 MRayl.", "The three waves' speeds in km/s are 6.33, 3.96 and 3.96 along a. Over all directions they range from 3.96 to 6.33.", "Debye temperature: 472 K, from a mean speed of 4.40 km/s, which is over the single crystal's directions and weights the slowest waves most.", "Cahill's model gives 0.90 W/(m K) at 300 K for the conductivity that its lattice would have as a glass, which is roughly the least that it could have.", "Slack's formula gives 49 W/(m K) at 300 K, for 3 atoms in the primitive cell and a Grüneisen parameter of 1.14, which is only guessed from Poisson's ratio, 0.16. No scattering of phonons was calculated."]}, "run_times": {"this_calculation": ["The learned potential PET-OMat, finite-difference Hessian to precondition DFT's relaxation, 2 runs (3 atoms): 8 s each on 4 vCPUs (AMD EPYC).", "VASP, r²SCAN relaxation in a fixed cell for the elastic constants, 2 runs (3 atoms, 9×9×9 k-mesh, 2 steps): 48 to 68 s each on 16 vCPUs.", "Together these used 32 vCPU-minutes."]}}